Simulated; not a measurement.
{"formula": "Sc2S3", "space_group": "P-1", "property": "point defect", "of": {"defect": "Sm on Sc's site", "site": ["Sc", "2i", 0.3349, 0.7474, 0.7531]}, "method": {"name": "HSE06 supercell at one k-point, with the atoms held where r²SCAN left them after a search in PBEsol, and corrected for its size, with the 4f electrons of Sm held in the core, as many as Sm³⁺ has", "program": "VASP 6.6.1, with our DFT code for the band gap and the permittivities, and pydefect 0.10.1 for the correction", "known_error": "This sort of defect wasn't checked systematically, but donors' levels deeper than 0.1 eV were 0.3 eV from measured ones on average, and anion vacancies' 0.5 eV; any level at which the 4f shell of Sm gains or loses an electron is missing, and so is any charge that needs one."}, "notes": ["VASP then ran HSE06 on one of the defect's structures and on the perfect cell, with the atoms held. Those are the states that were stable in r²SCAN or might become so, and the hybrid hasn't tested any other charge. The valence-band top is the perfect cell's highest level, moved by r²SCAN's step from its k-point to the true top, and the gap of 2.2 eV is HSE06's by our DFT code.", "The 4f electrons of Sm are held in the core, so any band edge, level or trapping that they would bring is left out.", "An electron that might trap itself beside it wasn't sought. Only the nearest neighbours are listed, so longer bonds may be left out.", "The remaining notes are on the crystal's structure and ground state.", "The gap in r²SCAN is typically 20 to 30% too narrow, by our tests."], "caution": "The crystal's structure or ground state is in some doubt; see the notes after the results.", "values": {"host_band_gap_eV": 2.23, "stable_charges": [0], "transition_levels": []}, "structure": {"cell": {"a": 6.41, "b": 6.409, "c": 12.266, "alpha": 79.98, "beta": 85.02, "gamma": 60.04}, "sites": [["Sc", "1a", 0, 0, 0], ["Sc", "1g", 0, 0.5, 0.5], ["Sc", "2i", 0.3324, 0.3327, 0], ["Sc", "2i", 0.3329, 0.8409, 0.4778], ["Sc", "2i", 0.3349, 0.7474, 0.7531], ["S", "2i", 0.0086, 0.7069, 0.8806], ["S", "2i", 0.0258, 0.1134, 0.6186], ["S", "2i", 0.3214, 0.4858, 0.6185], ["S", "2i", 0.3335, 0.0309, 0.8806], ["S", "2i", 0.343, 0.6171, 0.1213], ["S", "2i", 0.3467, 0.218, 0.3815]], "relaxed_in": "r²SCAN", "starting_structure": "a guess, made by putting other elements into another crystal's structure, and relaxing or resizing it with learned potentials"}, "ground_state": {"method": "r²SCAN", "program": "our DFT code", "energy_above_hull_meV_per_atom": 12, "magnetic_order": "none"}, "notes_on_the_results": {"notes": ["Charges from +2 to −2 were calculated, in a supercell of 60 atoms whose images lie 11.1 Å apart. There, at one mean-value k-point, away from Γ, VASP relaxed 19 defect structures with PBEsol, and then, with r²SCAN, the best at each charge that the defect held. A relaxation stops, often at its first step in the second functional, once it is predicted to gain under 4 meV more in the first or 8 meV in the second, and that gain is counted. One that runs out of steps may have up to 50 meV left. The size correction (after Kumagai and Oba) uses a static permittivity of 19 to 20 by axis. Of three sites it is on the one that is lowest at a charge of 0, by 0.21 and 0.28 eV in PBEsol. Its other charges were started only there, and on another site its levels may differ. Of the five sites that Sc has, only three were calculated.", "The defect is neutral at every Fermi level, with no level found in the gap. No positive state was found to be stable in the gap. No negative state was found to be stable in the gap.", "Counting from the valence-band top, the study from r²SCAN's energies, in the same gap, has no level in the gap.", "At a charge of 0, it has 6 S at 2.69 to 2.72 Å, where Sc had 6 S at 2.56 to 2.59 Å.", "The remaining notes are on the crystal's structure and ground state.", "The crystal lies 12 meV per atom above another structure of this formula, one from the Materials Project in space group Fddd."]}, "run_times": {"this_property": ["Our DFT code, r²SCAN single point (20 atoms, 24 k-points): 12 s on 4 vCPUs (AMD EPYC).", "Our DFT code, HSE06 single point with band energies (20 atoms, 30 k-points, bands at 5 k-points): 3.9 min on 32 vCPUs (AMD EPYC).", "Our DFT code, r²SCAN single point with band energies (20 atoms, 60 k-points, bands at 4 k-points): 14 s on 16 vCPUs (AMD EPYC).", "Our DFT code, r²SCAN DFPT Γ-point phonons, permittivity and Born charges with their ground state (20 atoms, 40 k-points, further k-points of its own for the field's response): 1.8 min on 16 vCPUs (AMD EPYC).", "pydefect, finite-size charge corrections, 18 runs: 2 to 6 s each on 4 vCPUs (AMD EPYC), summing to 47 s.", "Its runs, timed or not, include those on the perfect crystal, and the semilocal search for the defect's structures."]}}